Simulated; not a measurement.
{"formula": "Ni9Al3C", "space_group": "P4/mmm", "property": "optical response and colour of a metal", "method": {"name": "r²SCAN", "program": "dft", "known_error": "In our tests on 21 metals, its reflectance near 633 nm missed the measured one by 4 percentage points in the median, but by 19 to 28 in copper, TiN and AuAl₂, and in an earlier test by 38 in VN."}, "notes": ["The spectrum is that of independent particles, without local fields or spin–orbit coupling. The free electrons' damping isn't calculated, but taken as 0.1 eV. The transitions between bands are smeared by 0.1 eV, and their lifetimes, which would smooth peaks and dips, are left out.", "A reflectance is a flat surface's at normal incidence, and the colour is that of its mirror reflection in daylight. They and ε are means over polarisations. The film is free-standing and has that mean ε, and the sunlight is AM1.5G. The sphere is far smaller than the wavelength, and a value for a range is a mean over photon energy.", "The lowest plasmon is taken as the first energy at which ε₁ rises through zero with an ε₂ under 2, or under 5 if that zero is sharp. The strongest peak of energy loss can lie far higher. Over 8 eV ε₁ often grazes zero, so the plasmon can be many eV wide, and another zero could have counted. Its energy hasn't been tested against measurement."], "structure": {"cell": {"a": 3.671, "c": 10.389}, "sites": [["Ni", "1a", 0, 0, 0], ["Ni", "2e", 0, 0.5, 0.5], ["Ni", "2g", 0, 0, 0.3233], ["Ni", "4i", 0, 0.5, 0.1597], ["Al", "1c", 0.5, 0.5, 0], ["Al", "2h", 0.5, 0.5, 0.3146], ["C", "1b", 0, 0, 0.5]], "relaxed_in": "r²SCAN", "starting_structure": "a calculated one from the Materials Project"}, "values": {"unscreened_plasma_energy_of_free_electrons_eV": 2.17, "least_unscreened_plasma_energy_over_polarisations_eV": 1.7, "polarisation_of_plasmon_and_onset": "across c", "lowest_plasmon_eV": 18.26, "interband_onset_eV": null, "reflectance_percent": {"450 nm": 51, "550 nm": 55, "633 nm": 62, "650 nm": 63}, "permittivity_at_633_nm": {"ε1": -8.0, "ε2": 16}, "interband_ε2": {"0.5 eV": 54, "0.75 eV": 77, "1 eV": 67, "1.25 eV": 53, "1.5 eV": 35, "2 eV": 15, "3 eV": 8.6, "5 eV": 8.1}, "plasmonic_quality_−ε1/ε2_at_633_nm": 0.51, "colour_CIELAB": {"L*": 79, "a*": 3, "b*": 4, "C*": 5}, "sunlight_absorbed_by_an_opaque_piece_percent": 37, "daylight_through_a_10_nm_film_percent": 30, "width_of_hyperbolic_range_eV": 0.0, "absorption_of_a_small_sphere_in_water_um2_per_um3": {"400 to 700 nm": 21, "700 to 1350 nm": 3.6}, "mean_interband_ε2_from_800_to_2500_nm": 60}, "ground_state": {"method": "r²SCAN", "program": "dft", "energy_above_hull_meV_per_atom": 55, "magnetic_order": "none"}, "notes_on_the_results": {"notes": ["The free electrons' plasma energy is 2.17 eV (2.4 across c and 1.7 along c). The plasmon is given for light polarised across c, where the crystal conducts best. That polarisation's ε₁ first rises through zero at 0.30 eV, but with an ε₂ of 78 that is too damped to count as a plasmon. The lowest zero that is sharp, or has little loss, is the plasmon at 18.26 eV.", "Up to 8 eV, the mean ε₂ of the transitions between bands has local peaks of 81 at 0.8 eV and 9.7 at 5.5 eV. For light polarised across c, the ε₂ of the transitions between bands is already over 1 at 0.3 eV, the lowest energy that is looked at, so no onset is given. A clear window, in which it stays under 1 just above the plasmon, is looked for only where the plasmon lies under 5 eV.", "At 633 nm, by axis, ε is −5.9 + 16i across c and −12 + 15i along c. Depending on the polarisation, it reflects 59% across c and 69% along c, a contrast of 10 points.", "The absorption of a small sphere of it in water has no strong, clear peak between 0.5 and 5 eV, but rises to 47 μm² per μm³ by 5 eV. The sphere's plasmon needs ε₁ near −3.5 and a small ε₂.", "From 5.67 eV to 6.16 eV, ε₁ is negative for one polarisation and positive for another, and that is the widest of several such stretches. But to count as hyperbolic it has to be larger in size than ε₂ in both, and no such range is 0.05 eV wide. Within that stretch it comes nearest at 5.80 eV, where ε is −1.1 + 8.0i across c and 0.64 + 8.3i along c."]}, "run_times": {"this_property": ["r²SCAN single point with independent-particle optics (13 atoms, 432 k-points, 183 bands, k·p interpolation between the k-points): 3.9 min on 4 vCPUs (Intel Xeon)."]}}